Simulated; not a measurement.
{"formula": "Ca2CoPoO6", "space_group": "P2_1/c", "property": "orbital make-up of the electronic states", "method": {"name": "r²SCAN+U (U = 2.3 eV on Co), with Löwdin's projections of the states", "program": "our DFT code", "known_error": "In our tests on eleven compounds of Cr to Ni, VASP's U, which acts on other orbitals than our DFT code's, gave the d states 1 to 9 points more of the valence edge, in one made the lowest empty state another band's, and moved the d states' centre up by up to 0.4 eV and the anion's p down by up to 0.6 in the five where those were compared, while another choice of orbitals often changes a share by 10 to 60% of itself."}, "notes": ["Our DFT code projects the states on free atoms' orbitals, made orthogonal by Löwdin's method, and our own script averages over energy, so counts and shares are approximate.", "A shell's centre is the mean energy of the middle 80% of its filled states, over all its element's atoms, and its marks are the means around their 10% and 90% points. Its count includes its share of the bonds, so a formally empty shell has one too.", "What a shell has below the lowest energy that is counted, as in the 2s bands of N, O and F, is left out, so its count can be short.", "Energies are from the valence-band top, and states are counted down to −12 eV. A shell may have gaps between its marks, so its centre is a mean and needn't be a level. Weight in a distant band can pull a mark far out, and the centre too.", "The U lowers the filled states of the shell that it acts on and raises the empty ones, so these figures depend on its size.", "The shares of the highest filled and the lowest empty state are means over any states that are degenerate with them. Those within 0.3 eV can differ, since a flatter band nearby can outweigh that state.", "The rest of the states lies in shells that aren't named, such as most elements' outer s, or in no orbital, as between the atoms. At the lowest empty state it is so large that the named shells are a poor description. Most metals' empty p shells aren't projected on, so their neighbours' counts and shares take in part of that weight.", "The empty d shell of Ca is projected on for the shares, and not for the counts.", "The d shell of Ca is wide enough to take in part of the neighbours' states, so its weight in the filled states can be too high.", "These states are calculated without spin–orbit coupling, which would split Po 6p.", "The remaining notes are on the crystal's structure and ground state.", "Nearly all the compounds of Po from which the hull is built are copies of like elements' compounds, so a missing competing phase is likelier than usual.", "In our tests on oxides, the gap in r²SCAN with a U missed measured ones by 0.5 eV on average, and was about as often too wide as too narrow.", "r²SCAN+U can choose the wrong magnetic order, or give one to a crystal that really has none."], "caution": "The crystal's structure or ground state is in some doubt; see the notes after the results.", "values": {"filled_shells": {"Co 3d": {"electrons_per_atom": 7.1, "centre_eV": -2.67, "lower_mark_eV": -5.1, "upper_mark_eV": -0.3}, "Po 6p": {"electrons_per_atom": 1.3, "centre_eV": -5.35, "lower_mark_eV": -6.0, "upper_mark_eV": -3.0}, "O 2p": {"electrons_per_atom": 5.2, "centre_eV": -2.58, "lower_mark_eV": -5.4, "upper_mark_eV": -1.1}}, "shares_within_0.3_eV_of_the_valence_band_top_percent": {"Co 3d": 59, "O 2p": 38, "Ca 3d": 1, "the rest": 2}, "shares_within_0.3_eV_of_the_conduction_band_bottom_percent": {"O 2p": 61, "Ca 3d": 1, "Co 3d": 1, "the rest": 38}, "shares_of_the_highest_filled_state_percent": {"Co 3d": 53, "O 2p": 44, "Ca 3d": 1, "the rest": 1}, "shares_of_the_lowest_empty_state_percent": {"O 2p": 58, "the rest": 41}}, "structure": {"cell": {"a": 5.52, "b": 5.726, "c": 9.573, "beta": 124.44}, "sites": [["Ca", "4e", 0.231, 0.0574, 0.7482], ["Co", "2a", 0, 0, 0], ["Po", "2d", 0.5, 0, 0.5], ["O", "4e", 0.1457, 0.1966, 0.4472], ["O", "4e", 0.2475, 0.7045, 0.4415], ["O", "4e", 0.3591, 0.0415, 0.2514]], "relaxed_in": "r²SCAN+U (U = 2.3 eV on Co)", "starting_structure": "a guess, made by putting other elements into another crystal's structure, with its cell estimated from like compounds, by learned potentials and a fit to DFT's volumes"}, "ground_state": {"method": "r²SCAN+U", "program": "our DFT code", "energy_above_hull_meV_per_atom": 54, "magnetic_order": "antiferromagnetic"}, "notes_on_the_results": {"notes": ["The remaining notes are on the crystal's structure and ground state.", "The electrons with a U may settle in several states, and this is the lowest that a search found in this cell.", "The ground state's band edges weren't searched for again with spin–orbit coupling, so its gap with that may be too wide."]}, "run_times": {"this_property": ["Our DFT code, r²SCAN+U single point with density of states, 2 runs (40 atoms, 4×4×4 k-mesh, 7×7×7 k-mesh for the density of states, spin-polarised): 6.9 to 7.1 min each on 16 vCPUs (Intel Xeon).", "Of these, the runs added for the analysis of the shells (methods run: r²SCAN+U) used 1.8 vCPU-hours.", "Of these, the runs added for the analysis of the band edges (methods run: r²SCAN+U) used 1.9 vCPU-hours.", "A calculation may also rest on runs that weren't added for it."]}}